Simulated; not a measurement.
{"formula": "MnRu6Al5", "space_group": "Cmmm", "property": "magnetic ground state among collinear orders", "method": {"name": "r²SCAN", "program": "dft", "known_error": "On metals of V to Ni other than oxides and halides in our tests, it told rightly whether a magnet has a net moment or is an antiferromagnet in 82 of 96, made strong magnets' net moments 14% too large on average, and gave moments to 13 of 22 that have no magnetic order. Its competing phases and elements may have used any of our builds. Put on one zero, their energies agreed within 0.13 meV per atom in nine of ten, but about one magnetic run in fifty ended in another state."}, "notes": ["The moments are spins alone, and a site's is that within a sphere whose radius is about 0.4 of its atom's shortest bond.", "A label such as Ru2 counts that element's sites, in the structure's order.", "Plain r²SCAN's moments in the antiferromagnetic metals that we tested were about right where the measured ones are large, but 1 to 2 μB too high where those are about 2 μB or less. Plain r²SCAN also gives moments, small or large, to many metals that have no magnetic order."], "caution": "Some of these results are doubtful; see the notes after them.", "structure": {"cell": {"a": 4.211, "b": 12.643, "c": 5.963}, "sites": [["Mn", "2a", 0, 0, 0], ["Ru", "4l", 0, 0.5, 0.248], ["Ru", "8n", 0, 0.166, 0.2502], ["Al", "2d", 0, 0, 0.5], ["Al", "4i", 0, 0.3336, 0], ["Al", "4j", 0, 0.3347, 0.5]], "relaxed_in": "r²SCAN", "starting_structure": "a calculated one from the Alexandria database"}, "values": {"magnetic_order": "antiferromagnetic", "kind_of_order_is_decided_in_this_method": true, "net_moment_μB_per_formula_unit": 0.0, "site_moments_μB": {"Mn": [3.02, -3.02], "Ru2": [0.1, -0.1]}, "list_of_orders": [{"order": "the ground state's order (spins opposed in all of the Mn–Mn pairs at 4.21 Å, none at 5.97 Å and half at 6.66 Å)", "energy_meV_per_magnetic_atom": -16.5}, {"order": "spins opposed in all of the Mn–Mn pairs at 4.21 Å, all at 5.97 Å and half at 6.66 Å", "energy_meV_per_magnetic_atom": -8.2}, {"order": "spins opposed in none of the Mn–Mn pairs at 4.21 Å, none at 5.97 Å and all at 6.66 Å", "energy_meV_per_magnetic_atom": -2.5}, {"order": "parallel spins", "energy_meV_per_magnetic_atom": 0}]}, "ground_state": {"method": "r²SCAN", "program": "dft", "energy_above_hull_meV_per_atom": 3}, "notes_on_the_results": {"notes": ["By their coarse meshes of k-points, the list's energies can be several meV off.", "Spins are opposed in all of the Mn–Mn pairs at 4.21 Å and in none at 5.96 Å. The spins form alternating (110) layers, 4.0 Å apart.", "This is the lowest state found from six collinear starts. The list's distances and energies, per Mn, are from rougher runs with fewer k-points, on the structure relaxed from parallel spins. With the two compared states relaxed and with the full k-points, this state lies 15.0 meV per Mn below parallel spins. The list leaves out further states, from +1.4 up."]}}